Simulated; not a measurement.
{"formula": "NdGa", "space_group": "Cmcm", "property": "electron–phonon coupling and superconductivity", "method": {"name": "An attempt at harmonic phonons and their coupling to the electrons by linear response in r²SCAN, without spin–orbit coupling, and then at the isotropic Eliashberg equations, with an assumed μ* of 0.13, the conventional value (arXiv:cond-mat/9604124), which we take at the phonons' root mean square energy", "program": "our DFT code", "known_error": "In our tests on 39 superconductors it gave 0.3 to 5.5 times the measured transition temperature, and typically 1.3 times, on 20 its λ was typically 1.5 times the value inferred from experiment, and a few metals that hardly superconduct, or don't, got transitions of up to 12 K, but no crystal in those tests has 4f moments."}, "notes": ["Our DFT code relaxed the crystal again in r²SCAN, where its volume is the same. Linear response gave its harmonic phonons and their coupling to the electrons, on a mesh that stands for a supercell 11 Å wide. The electrons' smearing of 0.4 eV, with which the phonons were calculated, can hide a weak charge-density wave. For the sums over the Fermi surface, the phonons and their coupling were interpolated onto a much denser mesh.", "The 4f moments of Nd, which would break the pairs and could remove any transition, are left out.", "The remaining notes are on the crystal's structure and ground state.", "Nd is calculated as trivalent, with its 4f electrons held in the core, so their moment and levels are left out. Its PAW file is pslibrary's, regenerated with an added f projector that was set by agreement with VASP."], "caution": "Some of these results are doubtful; see the notes after them.", "structure": {"cell": {"a": 4.476, "b": 11.261, "c": 4.186}, "sites": [["Nd", "4c", 0, 0.1401, 0.25], ["Ga", "4c", 0, 0.4302, 0.25]], "relaxed_in": "r²SCAN", "starting_structure": "a measured one from the Crystallography Open Database"}, "values": {"electron_phonon_coupling_lambda": null, "superconducting_temperature_without_4f_moments_K": null}, "ground_state": {"method": "r²SCAN", "program": "our DFT code", "energy_above_hull_meV_per_atom": 0, "magnetic_order_without_4f_moments": "ferromagnetic"}, "notes_on_the_results": {"notes": ["No value is given. The ground state has moments, which a run in PBEsol didn't keep, and this calculation is of the crystal without them.", "The run's numbers follow all the same. They may be far off.", "Coupling: λ = 0.48, with 0.73 states per eV per atom at r²SCAN's Fermi level. The density of states is averaged over much less than 0.1 eV, and a mean over that range differs from it. The phonons that couple have a logarithmic mean of 10.1 meV and a root mean square of 12.1 meV, so λ⟨ω²⟩ = 71 meV². That product goes inversely as the mass of the atoms that move, so it weighs light atoms most, and compares the strength of scattering only between crystals of like masses. The highest phonon is 23.6 meV.", "Phonons under 10.4 meV give half of λ. By wavevector, the 32% of the zone that couples most strongly gives half. The three lowest of the 12 branches give 39%. By the atoms that move, Nd gives 0.29 and Ga gives 0.19.", "Transition: the isotropic Eliashberg equations give 0.63 K with an assumed repulsion of μ* = 0.13 at the phonons' root mean square energy, 1.1 K with 0.10 and 0.31 K with 0.16. McMillan's formula gives 0.73 K, and Allen and Dynes's 0.75 K.", "The anisotropic equations, which let the gap vary over the Fermi surface as it can in a clean crystal, and follow the density of states away from the Fermi level, give 0.71 K. At a quarter of that temperature, the middle 90% of the states at the Fermi level have gaps of 0.070 to 0.127 meV, a spread of 56% of their mean. With a transition under 1 K, that spread is unsure, and isn't among the values.", "The coupling makes the electrons 1 + λ = 1.48 times as heavy, and with that their heat capacity over the temperature is γ = 5.11 mJ/(mol K²) per formula unit. The bands alone give a plasma energy of E = 2.5 eV and a Fermi speed of v = 0.30 × 10⁶ m/s, in the mean over directions. Without defects, the London penetration depth is then ħc√(1 + λ)/E = 96 nm. Mitrović's fit gives a superconducting gap of Δ = 0.0966 meV for the isotropic transition, and so a coherence length of ħv/(πΔ(1 + λ)) = 431 nm.", "With an eighth of the points on the mesh for the Fermi surface, λ comes out within 1%, and the transition within 0.1 K. The full mesh's density of states is within 3% of the converged one. The phonons' own mesh wasn't refined. The phonons were calculated directly at none of the wavevectors that would double the primitive cell, so an instability there could be missed.", "The remaining notes are on the crystal's structure and ground state.", "DFT often gives a metal weak moments, outside its 4f shells, that the real one lacks, so this one's may not be real. In the real crystal, ordered 4f spins can induce such weak moments, and set their order."]}, "run_times": {"this_property": ["Our DFT code, r²SCAN single point (4 atoms, 90 k-points): 12 s on 4 vCPUs (Intel Xeon).", "Our DFT code, r²SCAN relaxation (4 atoms, 420 k-points, 5 steps): 36 s on 4 vCPUs (Intel Xeon).", "Our DFT code, r²SCAN relaxation (4 atoms, 2,048 k-points, 3 steps): 8 s on 16 vCPUs (AMD EPYC).", "Our DFT code, r²SCAN DFPT electron–phonon coupling with its ground state, Boltzmann resistivity and Eliashberg equations (4 atoms, 405 k-points, 15-point q-mesh, 7,680-point fine k- and q-mesh): 53 min on 16 vCPUs (Intel Xeon).", "Together these used 14 vCPU-hours."]}}